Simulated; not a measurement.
{"formula": "Fe4PtAl5", "space_group": "P4/mmm", "property": "altermagnetism and spin splitting", "method": {"name": "r²SCAN", "program": "dft", "known_error": "Its classing of a given order agreed with a second analysis for all 137 antiferromagnets in our tests, so it is as sure as the calculated order and structure."}, "notes": ["The values leave out spin–orbit coupling.", "The remaining notes are on the crystal's structure and ground state.", "r²SCAN puts the magnetic metals Cr, Fe and Co too low in energy beside many of their compounds, so one that has been made can seem unstable, most of all where that element is among its competing phases.", "r²SCAN can give a metal moments that are too large, or that the real one lacks, and can choose the wrong order."], "values": {"is_altermagnet": false, "largest_spin_moment_within_a_sphere_μB": 2.21}, "structure": {"cell": {"a": 2.988, "c": 14.219}, "sites": [["Fe", "2g", 0, 0, 0.2097], ["Fe", "2g", 0, 0, 0.4059], ["Pt", "1a", 0, 0, 0], ["Al", "1d", 0.5, 0.5, 0.5], ["Al", "2h", 0.5, 0.5, 0.1126], ["Al", "2h", 0.5, 0.5, 0.3035]], "relaxed_in": "r²SCAN", "starting_structure": "a calculated one from the Alexandria database"}, "ground_state": {"method": "r²SCAN", "program": "dft", "energy_above_hull_meV_per_atom": 91, "magnetic_order": "antiferromagnetic"}, "notes_on_the_results": {"notes": ["In the calculated order, spins are parallel out to 2.79 Å, and opposed in all of the Fe1–Fe1 pairs at 2.99 Å and in all of the Fe2–Fe2 pairs at 2.99 Å. An element's sites are numbered as they come in the structure. The real crystal's pattern can be another.", "It isn't an altermagnet, since a translation takes one spin's atoms to the other's, which makes the two spins' bands the same at every k-point. None of the orders that were searched is one."]}}